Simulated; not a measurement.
{"formula": "Sr2CaWO6", "space_group": "P2_1/c", "property": "an insulator's gap by self-consistent GW, with excitons in the screening", "method": {"name": "QSGW with the vertex, starting from the crystal as relaxed in r²SCAN", "program": "VASP 6.6.1; our DFT code", "as_run": ["QSGW with the vertex, by VASP on top of our DFT code's G₀W₀, on the structure that r²SCAN relaxed in our DFT code, without spin–orbit coupling or phonons. Starting from HSE06, the levels and orbitals are iterated in both G and the screening, first plainly and then with the attraction between electrons and holes in the screening."], "by_quantity": ["band gap, least direct gap: QSGW with the vertex"], "in_general": "Quasiparticle self-consistent GW, with a vertex that adds the attraction between electrons and holes to its screening, and so removes most of plain QSGW's excess. A like method missed measured gaps by 0.3 eV on average over 101 crystals (Großmann and colleagues, 2025). Spin–orbit coupling and phonons, which both narrow gaps, are left out. Our DFT code calculates the first step and VASP the further cycles. Our own scripts extrapolate the first step in plane waves and k-points, add the cycles' change, corrected for their coarse mesh, and interpolate onto denser bands.", "caveats": ["The vertex's step is from 4 k-points, with 66 filled bands and 37 empty ones. The numerical error is about ±0.40 eV, its largest part from the vertex's bands and cycles."]}, "notes": ["QSGW with the vertex, by VASP on top of our DFT code's G₀W₀, on the structure that r²SCAN relaxed in our DFT code, without spin–orbit coupling or phonons. Starting from HSE06, the levels and orbitals are iterated in both G and the screening, first plainly and then with the attraction between electrons and holes in the screening.", "The attraction between electrons and holes makes the electrons screen more strongly, and that is what narrows the gap."], "values": {"band_gap_by_QSGW_with_the_vertex_in_eV": 6.04, "least_direct_gap_by_QSGW_with_the_vertex_in_eV": 6.07}, "structure": {"cell": {"a": 5.759, "b": 5.876, "c": 10.026, "beta": 125.22}, "sites": [["Sr", "4e", 0.2391, 0.0426, 0.7485], ["Ca", "2a", 0, 0, 0], ["W", "2d", 0.5, 0, 0.5], ["O", "4e", 0.1918, 0.1874, 0.4602], ["O", "4e", 0.2691, 0.7325, 0.4524], ["O", "4e", 0.3557, 0.0271, 0.2733]], "relaxed_in": "r²SCAN", "starting_structure": "a measured one from the Crystallography Open Database"}, "notes_on_the_results": {"notes": ["Band gap by QSGW with the vertex: 6.04 eV, indirect, from the zone-boundary point k = (0.5, 0, −1) to Γ. The least direct gap is 6.07 eV, at Γ. Other k-points, in another valley or along a flat band, lie so near an edge in energy that whether the gap is direct is too close to tell. Taken at face value, the valence band is about as high at the zone-boundary point k = (0, 0.5, 0.5) as at the zone-boundary point k = (0.5, 0, −1). Here k is in the reciprocal axes of the conventional cell.", "Between the two edge states HSE06 gives a gap of 4.65 eV, one step of GW from it gives 5.59, QSGW gives 6.42 and QSGW with the vertex gives 6.04.", "Spin–orbit coupling narrows r²SCAN's gap by 0.05 eV, which isn't included."], "on_the_method": {"uncertainty_of_the_calculation": {"band gap": "0.4 eV"}}}, "run_times": {"this_calculation": ["Our DFT code, G₀W₀@HSE06 quasiparticle energies with their ground state (20 atoms, 8 k-points, 709 bands, 100 eV screening cutoff): 67 s on 4 vCPUs (AMD EPYC).", "Our DFT code, G₀W₀@HSE06 quasiparticle energies with their ground state (20 atoms, 24 k-points, 709 bands, 100 eV screening cutoff): 1.9 min on 16 vCPUs (AMD EPYC).", "Our DFT code, G₀W₀@r²SCAN quasiparticle energies with their ground state, 3 runs (20 atoms, 2 k-points): from 10 s (709 bands, 100 eV screening cutoff) to 40 s (1,428 bands, 165 eV screening cutoff) on 4 vCPUs (AMD EPYC), summing to 71 s.", "Our DFT code, G₀W₀@r²SCAN quasiparticle energies with their ground state (20 atoms, 2 k-points, 2,733 bands, 260 eV screening cutoff): 44 s on 16 vCPUs (AMD EPYC).", "Our DFT code, r²SCAN single point with band energies, 2 runs (20 atoms, 36 k-points): 8 s (bands at 1 k-point) and 9 s (bands at 8 k-points) on 4 vCPUs (AMD EPYC).", "Our DFT code, r²SCAN+SOC single point with band energies (20 atoms, 36 k-points, with a search for the band edges over many further k-points): 18 s on 16 vCPUs (AMD EPYC)."]}}